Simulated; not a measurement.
{"formula": "K8As2Te", "space_group": "Immm", "property": "relaxed structure and formation energy", "method": {"name": "r²SCAN+rVV10", "program": "dft"}, "notes": ["A learned potential took the relaxation's first steps, and DFT finished it. No distortion of lower symmetry was looked for, except any that an order of spins or orbitals brings, so the crystal may be unstable against one.", "The values with spin–orbit coupling rest on a further run, with no atom moved. All the others leave it out.", "The hull is built from a list of measured and predicted phases of these elements, in the same method. Most of those were relaxed by a learned potential and then loosely by DFT, which in a few left the potential's cell as it was.", "A label such as K1 counts that element's sites, in the structure's order.", "The formation energy is relative to bcc K, grey As and trigonal Te.", "Our list of phases has no other structure of this formula, so none was compared.", "Without spin–orbit coupling, a narrow gap in r²SCAN+rVV10 of a compound of Sb, Te, Hg or Tl can be too wide as well as too narrow."], "structure": {"cell": {"a": 5.545, "b": 8.307, "c": 16.807}, "sites": [["K", "4g", 0, 0.2954, 0], ["K", "4i", 0, 0, 0.1713], ["K", "8l", 0, 0.2267, 0.3398], ["As", "4j", 0.5, 0, 0.3186], ["Te", "2b", 0, 0.5, 0.5]], "relaxed_in": "r²SCAN+rVV10", "before_relaxation": {"source": "a calculated one from the Alexandria database", "space_group": "Immm", "cell": {"a": 5.608, "b": 8.561, "c": 17.027}, "sites": [["K", "4g", 0, 0.2974, 0], ["K", "4i", 0, 0, 0.1685], ["K", "8l", 0, 0.2251, 0.3398], ["As", "4j", 0.5, 0, 0.3187], ["Te", "2b", 0, 0.5, 0.5]]}}, "values": {"formation_energy_eV_per_atom": -0.667, "energy_above_hull_meV_per_atom": 2, "cohesive_energy_eV_per_atom": 2.12, "band_gap_eV": 0.91, "gap_is_direct": false, "least_direct_gap_eV": 0.93, "density_g_per_cm3": 2.53, "volume_Å3_per_atom": 35.19, "magnetic_order": "none", "formation_energy_with_spin_orbit_eV_per_atom": -0.666, "band_gap_with_spin_orbit_eV": 0.89, "least_direct_gap_with_spin_orbit_eV": 0.91, "dimensions_of_bonding": 3, "is_polar": false, "nearest_neighbours_Å": {"K–As": 3.37, "K–K": 3.4, "K–Te": 3.52}, "neighbours": {"K1": "7 K (1 at 3.40, 2 at 3.78 and 4 at 3.87 Å), 2 As at 3.49 Å and 2 Te at 3.70 Å [KAs₂Te₂ tetrahedron, angles 97 to 122°]", "K2": "8 K (2 at 3.40, 4 at 3.59 and 2 at 3.78 Å), 2 As at 3.72 Å and 2 Te at 4.00 Å [2 more As at 4.16 Å]", "K3": "3 As (2 at 3.37 and 1 at 3.50 Å), 6 K at 3.40 to 3.87 Å and 1 Te at 3.52 Å [KAs₃Te tetrahedron, angles 99 to 116°]", "As": "10 K at 3.37 to 3.72 Å", "Te": "12 K (4 at 3.52, 4 at 3.70 and 4 at 4.00 Å) [TeK₁₂ cuboctahedron]"}, "lowest_mixture_of_other_formulas": [{"formula": "K3As", "space_group": "P6_3/mmc", "share_of_atoms": 0.727, "formation_energy_eV_per_atom": -0.468, "structure_is_from": "the Materials Project"}, {"formula": "K2Te", "space_group": "Fm-3m", "share_of_atoms": 0.273, "formation_energy_eV_per_atom": -1.205, "structure_is_from": "the Materials Project"}], "energy_above_that_mixture_meV_per_atom": 2}, "notes_on_the_results": {"notes": ["The relaxed crystal is itself among the listed phases, one from Alexandria.", "No moments survive from a start with parallel spins.", "The band gap is indirect, from a point near k = (0.32, 0.01, 1) to Γ. The least direct gap lies at Γ. Here k is in the reciprocal axes of the conventional cell."], "on_the_method": {"known_error": "On compounds with a large volume per atom in our tests, it missed measured formation enthalpies by 0.06 eV per atom and volumes by 1.7% on average. Its competing phases and elements may have used any of our builds. Put on one zero, their energies agreed within 0.13 meV per atom in nine of ten, but about one magnetic run in fifty ended in another state."}}, "run_times": {"relaxation_and_ground_state": ["The learned potential PET-MAD, first guess at the structure, which DFT may not use (11 atoms): 9 s on 4 vCPUs (AMD EPYC).", "r²SCAN+rVV10 single point, 2 runs (11 atoms): 8 s (45 k-points) and 29 s (24 k-points, spin-polarised) on 4 vCPUs (Intel Xeon).", "r²SCAN+rVV10 relaxation, 2 runs (11 atoms): 6 s (48 k-points, 7 steps) and 11 s (120 k-points, 2 steps) on 16 vCPUs.", "r²SCAN+rVV10 single point with band energies (11 atoms, 60 k-points, bands at 78 k-points): 7 s on 16 vCPUs (AMD EPYC).", "r²SCAN+rVV10 single point with band energies, 2 runs (11 atoms, 60 k-points): 26 s (bands at 15 k-points) and 31 s (bands at 18 k-points) on 4 vCPUs (Intel Xeon).", "r²SCAN+rVV10+SOC single point with band energies (11 atoms, 45 k-points, bands at 10 k-points): 19 s on 16 vCPUs (Intel Xeon).", "Together these used 18 vCPU-minutes."]}}